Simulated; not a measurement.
{"formula": "C12H8CdN8", "space_group": "C2/c", "property": "Bader charges", "method": {"name": "r²SCAN+rVV10, with Bader's analysis of the density", "program": "our DFT code", "known_error": "In our tests on over 100 crystals, our DFT code's and VASP's mean charges of an element differed by 0.01 e in the median, and by about 0.3 e at most, in perchlorates, where our DFT code's match a calculation with all the electrons."}, "notes": ["Sites are numbered by element in the order of the structure's list, and are given only where an element's atoms differ by 0.05 e or more.", "A Bader charge is not an oxidation state: in a salt it's usually smaller, and in an alloy it also counts how the atoms share the space.", "Our own script averages the atoms' charges, and gives any maximum of the density on a bond between two like atoms of a non-metal or metalloid to those atoms.", "The remaining notes are on the crystal's structure and ground state.", "r²SCAN makes azides too stable beside N₂. So an azide can seem stable though the real one would release energy by giving off N₂.", "The gap in r²SCAN+rVV10 is typically 20 to 30% too narrow, by our tests."], "caution": "The crystal's structure or ground state is in some doubt; see the notes after the results.", "values": {"mean_charges_e": {"Cd": 1.3, "C": 0.17, "N": -0.52, "H": 0.1}, "charges_of_unlike_sites_e": {"C1": -0.03, "C2": 0.53, "C3": -0.01, "C4": 0.57, "C5": -0.02, "C6": 0.0, "N1": -0.41, "N2": -1.33, "N3": -0.24, "N4": -0.09}, "mean_basin_volumes_Å3": {"Cd": 15.7, "C": 9.7, "N": 14.1, "H": 6.0}}, "structure": {"cell": {"a": 20.276, "b": 9.549, "c": 6.566, "beta": 108.26}, "sites": [["Cd", "4e", 0, 0.0979, 0.25], ["C", "8f", 0.0352, 0.3191, 0.7892], ["C", "8f", 0.0373, 0.4236, 0.2954], ["C", "8f", 0.0733, 0.5528, 0.3357], ["C", "8f", 0.1389, 0.2987, 0.428], ["C", "8f", 0.146, 0.5484, 0.4238], ["C", "8f", 0.1788, 0.4208, 0.4714], ["N", "8f", 0.0736, 0.0052, 0.068], ["N", "8f", 0.0704, 0.2996, 0.3403], ["N", "8f", 0.1289, 0.9489, 0.571], ["N", "8f", 0.1819, 0.0951, 0.0704], ["H", "8f", 0.064, 0.2217, 0.8172], ["H", "8f", 0.1631, 0.1966, 0.467], ["H", "8f", 0.1753, 0.3545, -0.044], ["H", "8f", 0.2345, 0.415, 0.5449]], "relaxed_in": "r²SCAN+rVV10", "starting_structure": "a measured one from the Crystallography Open Database"}, "ground_state": {"method": "r²SCAN+rVV10", "program": "our DFT code", "energy_above_hull_meV_per_atom": 262, "magnetic_order": "none"}, "notes_on_the_results": {"notes": ["The basins leave out 3% of the cell, where the density is under 0.001 electrons per bohr³.", "The remaining notes are on the crystal's structure and ground state.", "The crystal's relaxation moved far from the starting structure.", "Its volume ends 8% smaller and its cell's b ends 7% shorter than in the measured structure from which it began. The calculation leaves out thermal and zero-point expansion."]}, "run_times": {"this_property": ["Our DFT code, r²SCAN+rVV10 single point with Bader charges (58 atoms, 64 k-points): 30 s on 16 vCPUs (AMD EPYC)."]}}